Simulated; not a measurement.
{"formula": "Sr2CePaP4", "space_group": "P2/m", "property": "band gap", "method": {"name": "HSE06, without phonons or spin–orbit coupling", "program": "dft", "known_error": "We have no test on such magnets, and in our tests on 44 magnetic insulators of 3d metals HSE06 missed the measured gap by 0.7 eV on average."}, "notes": ["The least direct gap is taken within one spin.", "HSE06 with spin–orbit coupling isn't set up here for magnets.", "Spin–orbit coupling, which is left out, splits a partly filled f shell, and may change this gap markedly.", "Coordinates of k are in the reciprocal axes of the conventional cell.", "The remaining notes are on the crystal's structure and ground state.", "Few compounds of Pa have been made, so a missing competing phase is likelier than usual.", "r²SCAN leaves the 4f electron of trivalent Ce at the Fermi level, which can make an insulator a metal. A partly filled 4f shell has several states in r²SCAN, and a calculation can end in one that is up to 0.1 eV per atom above the lowest.", "DFT can miss strong correlation in the 5f bands of protactinium, so the real states at the Fermi level may be quite different.", "r²SCAN+rVV10 can give a metal moments that are too large, or that the real one lacks, and can choose the wrong order."], "caution": "The crystal's structure or ground state is in some doubt; see the notes after the results.", "values": {"band_gap_eV": 0.71, "gap_type": "between opposite spins", "valence_top_at": "zone-boundary point k = (0.5, 0, −0.5)", "conduction_bottom_at": "Γ", "least_direct_gap_eV": 0.82, "least_direct_gap_at": "Γ", "band_gap_with_spin_orbit_eV": null, "sizes_of_the_largest_moments_within_atomic_spheres_μB": {"Ce": 0.98}}, "structure": {"cell": {"a": 7.261, "b": 4.197, "c": 7.336, "beta": 109.16}, "sites": [["Sr", "1a", 0, 0, 0], ["Sr", "1e", 0.5, 0.5, 0], ["Ce", "1f", 0, 0.5, 0.5], ["Pa", "1g", 0.5, 0, 0.5], ["P", "2m", 0.2558, 0, 0.7206], ["P", "2n", 0.2732, 0.5, 0.283]], "relaxed_in": "r²SCAN+rVV10", "starting_structure": "a calculated one from the Alexandria database"}, "ground_state": {"method": "r²SCAN+rVV10", "program": "dft", "energy_above_hull_meV_per_atom": 11, "band_gap_eV": 0.0, "band_gap_with_spin_orbit_eV": 0.0, "magnetic_order": "ferromagnetic", "kind_of_order_is_decided_in_this_method": false}, "notes_on_the_results": {"notes": ["The valence top is in the minority spin, and the conduction bottom in the other.", "The structure was relaxed as a metal's, since r²SCAN+rVV10 leaves it no gap.", "The remaining notes are on the crystal's structure and ground state.", "The magnetic order is undecided, since the lowest states are too close to rank with confidence."]}, "run_times": {"this_property": ["HSE06 single point with band energies, 3 runs (8 atoms, 80 k-points, spin-polarised): from 6.3 min to 12 min (both of those: bands at 7 k-points) on 16 vCPUs (Intel Xeon), summing to 26 min.", "PBEsol+U single point, 2 runs (8 atoms, 12 k-points, spin-polarised): 16 to 73 s each on 4 vCPUs (Intel Xeon).", "PBEsol+U search for the lowest filling of the orbitals (8 atoms, 12 k-points, spin-polarised, light settings): 26 s on 4 vCPUs (Intel Xeon).", "Together these used 7.1 vCPU-hours."]}}